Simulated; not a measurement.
{"formula": "GdInO3", "space_group": "P6_3cm", "property": "phonon spectrum", "method": {"name": "harmonic phonons by finite displacements in r²SCAN", "program": "The DFT code for the forces and phonopy 4.13 for the interpolation, with our own scripts for the force constants and sums", "known_error": "In our tests of r²SCAN on magnetic insulators, mostly with a U, the highest optical frequency at Γ, without any longitudinal shift, was typically 1% from the measured one and at worst 35% (17 crystals), and the entropy, which lacks the spins' part, up to 22% too low (4)."}, "notes": ["The force constants are from frozen waves at 4 distinct wavevectors, on a superlattice that is at least 12 Å across.", "The LO–TO splitting is from Born charges and ε∞ found by perturbation theory with PBEsol, on the crystal as relaxed in PBEsol, so the longitudinal modes and the highest frequency are less sure than the rest.", "The sums over the modes are given whether or not the crystal survives to each temperature, and leave out anharmonicity, thermal expansion and the spins' part.", "The forces are those of its calculated ferrimagnetic order at 0 K.", "An instability between the calculated wavevectors could be missed, as could a weak one to a uniform strain.", "The Debye temperature is that of a Debye spectrum with the same mean frequency, and can lie far from the usual one, which rests on the sound waves.", "The dispersion's lines are in the reciprocal axes of the conventional cell, and run from Γ up to the wave that doubles the primitive cell. A point with * is interpolated, which is least sure for the lowest branches, and can make a real mode imaginary. At ζ = 0 the longitudinal modes have their shift for that direction.", "The remaining notes are on the crystal's structure and ground state.", "The gap of an oxide of Zn, Cd, In or tetravalent Sn in r²SCAN is often half the real one.", "r²SCAN can choose the wrong magnetic order, or give one to a crystal that really has none."], "caution": "The crystal's structure or ground state is in some doubt; see the notes after the results.", "values": {"has_imaginary_modes": false, "highest_frequency_cm-1": 637, "optical_frequencies_at_gamma_cm-1": [64, 64, 80, 80, 91, 97, 97, 97, 100, 115, 135, 135, 138, 138, 142, 142, 142, 142, 143, 155, 165, 165, 168, 168, 189, 190, 197, 197, 199, 199, 203, 204, 208, 222, 234, 257, 273, 273, 274, 274, 274, 312, 313, 314, 314, 319, 319, 319, 347, 347, 353, 353, 353, 366, 366, 367, 367, 370, 398, 399, 399, 402, 402, 441, 463, 463, 467, 467, 473, 474, 477, 498, 498, 498, 498, 537, 537, 538, 538, 538, 582, 582, 583, 583, 598, 603, 634], "frequencies_at_zone_boundary_cm-1": {"A": [39, 39, 39, 39, 78, 78, 91, 91, 91, 91, 93, 93, 109, 109, 135, 135, 135, 135, 146, 146, 146, 146, 164, 164, 164, 164, 192, 192, 198, 198, 199, 199, 199, 199, 212, 212, 235, 235, 249, 249, 274, 274, 274, 274, 320, 320, 320, 320, 337, 337, 340, 340, 344, 344, 344, 344, 366, 366, 366, 366, 396, 396, 404, 404, 404, 404, 465, 465, 465, 465, 471, 471, 475, 475, 498, 498, 498, 498, 538, 538, 538, 538, 583, 583, 583, 583, 600, 600, 635, 635], "M": [74, 80, 81, 81, 90, 95, 98, 98, 100, 104, 104, 105, 108, 112, 113, 117, 121, 124, 125, 125, 140, 144, 145, 162, 168, 171, 178, 179, 181, 184, 192, 194, 194, 205, 216, 219, 255, 258, 265, 270, 272, 286, 286, 290, 294, 301, 303, 310, 311, 312, 326, 335, 335, 338, 342, 350, 353, 360, 365, 366, 401, 402, 407, 413, 422, 436, 457, 461, 464, 469, 472, 473, 474, 479, 481, 486, 507, 516, 538, 544, 547, 551, 574, 576, 588, 591, 596, 597, 602, 605], "L": [81, 81, 84, 84, 87, 87, 90, 90, 96, 96, 101, 101, 116, 116, 117, 117, 122, 122, 139, 139, 143, 143, 152, 152, 168, 168, 168, 168, 184, 184, 193, 193, 202, 202, 218, 218, 259, 259, 263, 263, 275, 275, 289, 289, 302, 302, 308, 308, 325, 325, 328, 328, 338, 338, 341, 341, 350, 350, 361, 361, 407, 407, 413, 413, 420, 420, 464, 464, 466, 466, 473, 473, 480, 480, 486, 486, 489, 489, 547, 547, 566, 566, 567, 567, 589, 589, 598, 598, 601, 601]}, "dispersion_cm-1": {"(ζ, 0, 0)": {"ζ = 0": [0, 0, 0, 64, 64, 80, 80, 91, 97, 97, 97, 100, 115, 135, 135, 138, 138, 142, 142, 142, 142, 143, 155, 165, 165, 168, 168, 189, 190, 197, 197, 199, 199, 203, 204, 208, 222, 234, 257, 273, 274, 274, 274, 312, 313, 314, 314, 319, 319, 319, 347, 347, 351, 353, 353, 359, 366, 366, 367, 370, 398, 399, 399, 399, 402, 409, 441, 463, 467, 467, 473, 474, 477, 496, 498, 498, 498, 537, 537, 538, 538, 538, 556, 582, 582, 583, 583, 598, 603, 634], "ζ = 1/4*": [42, 44, 76, 80, 81, 87, 93, 95, 95, 103, 107, 108, 113, 117, 120, 122, 127, 128, 132, 133, 141, 144, 147, 153, 163, 171, 173, 179, 187, 189, 200, 201, 202, 207, 211, 215, 239, 251, 257, 261, 272, 279, 279, 302, 306, 306, 310, 315, 317, 318, 337, 337, 344, 348, 350, 355, 355, 363, 366, 368, 394, 401, 403, 405, 418, 430, 442, 457, 462, 468, 472, 477, 482, 489, 489, 494, 498, 529, 539, 541, 543, 551, 552, 582, 585, 586, 588, 600, 607, 620], "ζ = 1/2": [74, 80, 81, 81, 90, 95, 98, 98, 100, 104, 104, 105, 108, 112, 113, 117, 121, 124, 125, 125, 140, 144, 145, 162, 168, 171, 178, 179, 181, 184, 192, 194, 194, 205, 216, 219, 255, 258, 265, 270, 272, 286, 286, 290, 294, 301, 303, 310, 311, 312, 326, 335, 335, 338, 342, 350, 353, 360, 365, 366, 401, 402, 407, 413, 422, 436, 457, 461, 464, 469, 472, 473, 474, 479, 481, 486, 507, 516, 538, 544, 547, 551, 574, 576, 588, 591, 596, 597, 602, 605]}, "(ζ, ζ, 0)": {"ζ = 0": [0, 0, 0, 64, 64, 80, 80, 91, 97, 97, 97, 100, 115, 135, 135, 138, 138, 142, 142, 142, 142, 143, 155, 165, 165, 168, 168, 189, 190, 197, 197, 199, 199, 203, 204, 208, 222, 234, 257, 273, 274, 274, 274, 312, 313, 314, 314, 319, 319, 319, 347, 347, 351, 353, 353, 359, 366, 366, 367, 370, 398, 399, 399, 399, 402, 409, 441, 463, 467, 467, 473, 474, 477, 496, 498, 498, 498, 537, 537, 538, 538, 538, 556, 582, 582, 583, 583, 598, 603, 634], "ζ = 1/3*": [75, 77, 77, 83, 83, 90, 94, 98, 98, 104, 104, 105, 107, 107, 111, 119, 119, 119, 125, 125, 132, 163, 164, 164, 173, 173, 175, 187, 187, 193, 193, 195, 197, 197, 199, 210, 256, 256, 267, 270, 270, 293, 295, 295, 296, 298, 298, 302, 307, 307, 321, 339, 339, 341, 348, 351, 351, 358, 358, 361, 403, 406, 406, 418, 418, 422, 458, 458, 467, 470, 470, 477, 477, 482, 485, 497, 497, 504, 541, 541, 542, 566, 571, 571, 593, 593, 595, 597, 597, 605], "ζ = 1/2": [74, 80, 81, 81, 90, 95, 98, 98, 100, 104, 104, 105, 108, 112, 113, 117, 121, 124, 125, 125, 140, 144, 145, 162, 168, 171, 178, 179, 181, 184, 192, 194, 194, 205, 216, 219, 255, 258, 265, 270, 272, 286, 286, 290, 294, 301, 303, 310, 311, 312, 326, 335, 335, 338, 342, 350, 353, 360, 365, 366, 401, 402, 407, 413, 422, 436, 457, 461, 464, 469, 472, 473, 474, 479, 481, 486, 507, 516, 538, 544, 547, 551, 574, 576, 588, 591, 596, 597, 602, 605]}, "(0, 0, ζ)": {"ζ = 0": [0, 0, 0, 64, 64, 80, 80, 91, 97, 97, 97, 100, 117, 135, 135, 138, 138, 142, 142, 142, 142, 143, 155, 165, 165, 168, 168, 190, 197, 197, 199, 199, 199, 204, 208, 218, 222, 237, 257, 273, 273, 274, 274, 274, 312, 313, 314, 314, 319, 319, 347, 347, 353, 353, 353, 359, 366, 366, 367, 367, 391, 398, 399, 399, 402, 402, 463, 463, 466, 467, 467, 473, 474, 477, 498, 498, 498, 498, 537, 537, 538, 538, 582, 582, 583, 583, 596, 603, 622, 634], "ζ = 1/4*": [20, 20, 40, 55, 55, 85, 85, 91, 95, 95, 96, 102, 114, 116, 135, 135, 136, 136, 144, 144, 145, 145, 164, 164, 166, 166, 177, 193, 197, 198, 198, 199, 199, 202, 208, 217, 225, 239, 249, 265, 273, 273, 274, 274, 316, 316, 320, 320, 321, 323, 345, 345, 348, 349, 349, 354, 366, 366, 367, 367, 393, 397, 401, 401, 403, 403, 464, 464, 466, 466, 467, 473, 473, 477, 498, 498, 498, 498, 537, 537, 538, 538, 582, 582, 583, 583, 598, 602, 627, 636], "ζ = 1/2": [39, 39, 39, 39, 78, 78, 91, 91, 91, 91, 93, 93, 109, 109, 135, 135, 135, 135, 146, 146, 146, 146, 164, 164, 164, 164, 192, 192, 198, 198, 199, 199, 199, 199, 212, 212, 235, 235, 249, 249, 274, 274, 274, 274, 320, 320, 320, 320, 337, 337, 340, 340, 344, 344, 344, 344, 366, 366, 366, 366, 396, 396, 404, 404, 404, 404, 465, 465, 465, 465, 471, 471, 475, 475, 498, 498, 498, 498, 538, 538, 538, 538, 583, 583, 583, 583, 600, 600, 635, 635]}}, "density_of_states": {"bin_width_cm-1": 40, "percent_of_modes": [0, 3, 14, 10, 9, 5, 6, 9, 10, 3, 6, 8, 6, 4, 6, 3]}, "mean_frequency_cm-1": 306, "mean_frequency_by_element_cm-1": {"Gd": 136, "In": 178, "O": 405}, "debye_temperature_of_the_mean_frequency_K": 587, "widest_gap_cm-1": 21, "branch_groups": [{"branches": 60, "range_cm-1": [0, 370], "kinetic_energy_percent": {"O": 42, "Gd": 30, "In": 28}}, {"branches": 30, "range_cm-1": [391, 637], "kinetic_energy_percent": {"O": 96}}], "zero_point_energy_meV_per_atom": 56.9, "vibrational_free_energy_meV_per_atom": {"50 K": 57, "100 K": 55, "200 K": 44, "298 K": 25, "600 K": -72, "1000 K": -256}, "vibrational_entropy_J_per_K_mol_atoms": {"50 K": 1.6, "100 K": 6.0, "200 K": 14.9, "298 K": 22.3, "600 K": 37.9, "1000 K": 50.2}, "isochoric_heat_capacity_J_per_K_mol_atoms": {"50 K": 3.7, "100 K": 9.2, "200 K": 16.7, "298 K": 20.3, "600 K": 23.6, "1000 K": 24.4}, "isochoric_specific_heat_at_298_K_J_per_g_K": 0.317, "mean_on_site_force_constant_N_per_m": {"Gd": 209, "In": 287, "O": 169}, "rms_displacement_along_one_axis_at_298_K_Å": {"Gd": 0.066, "In": 0.066, "O": 0.078}, "rms_displacement_along_one_axis_at_0_K_Å": {"Gd": 0.031, "In": 0.033, "O": 0.055}, "rms_displacement_by_axis_at_298_K_Å": {"Gd": {"c": 0.07, "perpendicular to c": 0.063}, "In": {"c": 0.059, "perpendicular to c": 0.069}, "O": {"c": 0.076, "perpendicular to c": 0.079}}}, "measured": ["Measured: highest zone-centre phonon 607 cm⁻¹ (powder, Raman scattering)."], "structure": {"cell": {"a": 6.358, "c": 12.344}, "sites": [["Gd", "2a", 0, 0, 0], ["Gd", "4b", "1/3", "2/3", 0.0364], ["In", "6c", 0.3336, 0, 0.2709], ["O", "2a", 0, 0, 0.3], ["O", "4b", "1/3", "2/3", 0.2453], ["O", "6c", 0.3065, 0, 0.1011], ["O", "6c", 0.3609, 0, 0.4392]], "relaxed_in": "r²SCAN", "starting_structure": "a measured one from the Crystallography Open Database"}, "ground_state": {"method": "r²SCAN", "program": "dft", "energy_above_hull_meV_per_atom": 0, "magnetic_order": "ferrimagnetic", "kind_of_order_is_decided_in_this_method": false}, "notes_on_the_results": {"notes": ["The optical frequencies at Γ are without the shift of the longitudinal modes, which takes none above the highest.", "The zone's boundary is listed only where a wave doubles the cell. The softest mode there has 54% of its kinetic energy on Gd, 33% on In and 13% on O, and moves the atoms mostly perpendicular to c.", "The remaining notes are on the crystal's structure and ground state.", "Learned potentials relaxed some other structures of this formula and put them higher, and DFT didn't calculate them, so one may still be lower.", "The magnetic order is undecided, since the lowest states are too close to rank with confidence.", "The gap depends on the order: in r²SCAN and on the same k-points, another state, with opposed spins and no net moment, has a gap that is 0.11 eV wider."]}, "run_times": {"this_property": ["r²SCAN single point, 81 runs (spin-polarised): from 82 s (30 atoms, 144 k-points) to 57 min (60 atoms, 72 k-points) on 16 vCPUs, summing to 31 h.", "PBEsol single point, 2 runs (30 atoms, spin-polarised): 52 s (32 k-points) and 96 s (108 k-points) on 4 vCPUs (AMD EPYC).", "PBEsol relaxation (30 atoms, 32 k-points, spin-polarised, 7 steps): 2.6 min on 16 vCPUs (Intel Xeon).", "PBEsol single point with band energies, 2 runs (30 atoms, 108 k-points, spin-polarised): 56 s (bands at 40 k-points) and 76 s (bands at 18 k-points) on 16 vCPUs.", "PBEsol DFPT permittivity and Born charges with their ground state (30 atoms, 75 k-points, 144-point k-mesh for the field's response in a reduced basis, spin-polarised): 7.9 min on 16 vCPUs (AMD EPYC).", "phonopy, phonon spectrum and thermal properties from given force constants (30 atoms): 5 s on 4 vCPUs (AMD EPYC).", "phonopy, phonon density of states from given force constants (30 atoms): 3 s on 4 vCPUs (AMD EPYC).", "phonopy, phonon dispersion from given force constants (30 atoms): 2 s on 4 vCPUs (AMD EPYC).", "Together these used 492 vCPU-hours."]}}